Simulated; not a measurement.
{"formula": "YCu4Sn", "space_group": "F-43m", "property": "optical response and colour of a metal", "method": {"name": "r²SCAN", "program": "dft", "known_error": "In our tests on 21 metals, its reflectance near 633 nm missed the measured one by 4 percentage points in the median, but by 19 to 28 in copper, TiN and AuAl₂, and in an earlier test by 38 in VN."}, "notes": ["The spectrum is that of independent particles, without local fields or spin–orbit coupling. The free electrons' damping isn't calculated, but taken as 0.1 eV. The transitions between bands are smeared by 0.1 eV, and their lifetimes, which would smooth peaks and dips, are left out.", "A reflectance is a flat surface's at normal incidence, and the colour is that of its mirror reflection in daylight. They and ε are means over polarisations. The film is free-standing and has that mean ε, and the sunlight is AM1.5G. The sphere is far smaller than the wavelength, and a value for a range is a mean over photon energy.", "r²SCAN puts the filled d bands of Cu too high, so any transitions from them begin too low, in a true metal by some tenths of an eV.", "The lowest plasmon is taken as the first energy at which ε₁ rises through zero with an ε₂ under 2, or under 5 if that zero is sharp. The strongest peak of energy loss can lie far higher. Over 8 eV ε₁ often grazes zero, so the plasmon can be many eV wide, and another zero could have counted. Its energy hasn't been tested against measurement."], "values": {"unscreened_plasma_energy_of_free_electrons_eV": 4.6, "lowest_plasmon_eV": 14.01, "interband_onset_eV": null, "reflectance_percent": {"450 nm": 64, "550 nm": 73, "633 nm": 72, "650 nm": 71}, "permittivity_at_633_nm": {"ε1": -16, "ε2": 44}, "interband_ε2": {"0.5 eV": 49, "0.75 eV": 12, "1 eV": 7.0, "1.25 eV": 8.6, "1.5 eV": 55, "2 eV": 40, "3 eV": 12, "5 eV": 9.2}, "plasmonic_quality_−ε1/ε2_at_633_nm": 0.38, "colour_CIELAB": {"L*": 88, "a*": -1, "b*": 7, "C*": 7}, "sunlight_absorbed_by_an_opaque_piece_percent": 36, "daylight_through_a_10_nm_film_percent": 15, "absorption_of_a_small_sphere_in_water_um2_per_um3": {"400 to 700 nm": 13, "700 to 1350 nm": 3.2}, "mean_interband_ε2_from_800_to_2500_nm": 20}, "structure": {"cell": {"a": 7.221}, "sites": [["Y", "4a", 0, 0, 0], ["Cu", "16e", 0.625, 0.625, 0.625], ["Sn", "4c", 0.25, 0.25, 0.25]], "relaxed_in": "r²SCAN", "starting_structure": "a calculated one from the Alexandria database"}, "ground_state": {"method": "r²SCAN", "program": "dft", "energy_above_hull_meV_per_atom": 142, "magnetic_order": "none"}, "notes_on_the_results": {"notes": ["The mean ε₁ first rises through zero at 0.99 eV, but with an ε₂ of 9.4 that is too damped to count as a plasmon. The lowest zero that is sharp, or has little loss, is the plasmon at 14.01 eV.", "Up to 8 eV, the mean ε₂ of the transitions between bands has local peaks of 67 at 1.6 eV and 11 at 4.6 eV. It is already over 1 at 0.3 eV, the lowest energy that is looked at, so no onset is given. A clear window, in which it stays under 1 just above the plasmon, is looked for only where the plasmon lies under 5 eV.", "Between 0.5 and 5 eV, a small sphere of it in water absorbs with its most prominent peak at 0.97 eV, where its cross-section for each volume is 10 μm² per μm³ and ε is −1.6 + 9.8i. By 5 eV that cross-section has risen further, to 58. The sphere's plasmon needs ε₁ near −3.5 and a small ε₂."]}, "run_times": {"this_property": ["r²SCAN single point with independent-particle optics (6 atoms, 9×9×9 k-mesh, 87 bands, k·p interpolation between the k-points): 33 s on 4 vCPUs (AMD EPYC)."]}}